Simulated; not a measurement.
{"formula": "LiFePO4", "space_group": "Cmcm", "property": "Bader charges", "method": {"name": "r²SCAN+U (U = 2.5 eV on Fe), with Bader's analysis of the density", "program": "our DFT code", "known_error": "In our tests on over 100 crystals, our DFT code's and VASP's mean charges of an element differed by 0.01 e in the median, and by about 0.3 e at most, in perchlorates, where our DFT code's match a calculation with all the electrons."}, "notes": ["A Bader charge is not an oxidation state: in a salt it's usually smaller, and in an alloy it also counts how the atoms share the space.", "Our own script averages the atoms' charges, and gives any maximum of the density on a bond between two like atoms of a non-metal or metalloid to those atoms.", "The remaining notes are on the crystal's structure and ground state.", "The measured crystal that matches it was made under high pressure, and may be only metastable at normal pressure.", "A real form can lie above another if it is made at high pressure or temperature. DFT can also misrank two forms, as r²SCAN puts rutile above anatase, and hcp Co above bcc.", "In our tests on oxides, the gap in r²SCAN with a U missed measured ones by 0.5 eV on average, and was about as often too wide as too narrow.", "r²SCAN+U can choose the wrong magnetic order, or give one to a crystal that really has none."], "caution": "The crystal's structure or ground state is in some doubt; see the notes after the results.", "values": {"mean_charges_e": {"Li": 0.91, "Fe": 1.54, "P": 3.87, "O": -1.58}, "mean_basin_volumes_Å3": {"Li": 3.2, "Fe": 9.5, "P": 2.8, "O": 13.9}}, "structure": {"cell": {"a": 5.588, "b": 8.252, "c": 6.15}, "sites": [["Li", "4c", 0, 0.3358, 0.25], ["Fe", "4a", 0, 0, 0], ["P", "4c", 0, 0.6494, 0.25], ["O", "8f", 0, 0.2458, 0.5449], ["O", "8g", 0.2217, 0.5349, 0.25]], "relaxed_in": "r²SCAN+U (U = 2.5 eV on Fe)", "starting_structure": "a measured one from the Crystallography Open Database"}, "ground_state": {"method": "r²SCAN+U", "program": "our DFT code", "energy_above_hull_meV_per_atom": 12, "magnetic_order": "antiferromagnetic"}, "notes_on_the_results": {"notes": ["The remaining notes are on the crystal's structure and ground state.", "The crystal lies 12 meV per atom above another structure of this formula, a measured one (COD 4001845) in space group Pnma.", "In rougher runs, whose k-points may differ, another magnetic order has nearly the lowest one's energy, and a gap in r²SCAN+U that is about 0.6 eV narrower."]}, "run_times": {"this_property": ["Our DFT code, r²SCAN+U single point with Bader charges (14 atoms, 288 k-points, spin-polarised): 24 s on 16 vCPUs (AMD EPYC)."]}}